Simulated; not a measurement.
{"formula": "Rb3Tl2Cl3F2", "space_group": "I4/mmm", "property": "refractive index and optical absorption", "method": {"name": "r²SCAN+rVV10 by independent particles, moved to HSE06's gap, without excitons, local fields, phonons or spin–orbit coupling", "program": "dft", "known_error": "In our tests on 54 crystals with direct gaps over 1.2 eV, it missed the refractive index measured below the gap by 3% on average, while Abbe numbers were about a quarter too high, and absorption near the edge was often only half the measured."}, "notes": ["Local fields would lower the index and the absorption most for light polarised perpendicular to its layers. In our tests on four layered semiconductors, that index less the one within the layers was 0.2 to 0.6 too high, so a large birefringence may be half the real one, and a small one many times too small or of the wrong sign.", "The onsets rest on HSE06's gap, which is too narrow in such halides, and leave out excitons, which lower a real edge and so take back part of that error. In our tests on five, that gap lay from 1.5 eV under the measured edge of absorption to 0.3 above it.", "In our tests on five halides of Tl or Pb, HSE06's gap with the coupling was 0.4 to 1.0 eV narrower than the measured one.", "The remaining notes are on the crystal's structure and ground state.", "Without spin–orbit coupling, the gap in r²SCAN+rVV10 of a halide of Tl or Pb is typically about 10% too narrow.", "With spin–orbit coupling a gap in r²SCAN+rVV10 is usually too narrow, so it needn't be nearer the real one than the gap without."], "caution": "Some of these results are doubtful; see the notes after them.", "values": {"refractive_index_at_long_wavelengths": 1.63, "electronic_permittivity": 2.64, "refractive_index_at_589_nm": 1.66, "refractive_index_at_589_nm_by_polarisation": {"across c": 1.66, "along c": 1.65}, "birefringence_at_long_wavelengths": 0.005, "birefringence_at_589_nm": 0.005, "abbe_number": 29, "onset_of_direct_absorption_at_1_per_μm_eV": 5.05, "onset_above_band_gap_eV": 0.23, "onset_of_direct_absorption_at_10_per_μm_eV": 5.07, "direct_absorption_at_589_nm_per_μm": 0, "efficiency_of_an_ideal_solar_cell_0.5_μm_thick_by_direct_absorption_percent": 0.0}, "structure": {"cell": {"a": 4.526, "c": 32.451}, "sites": [["Rb", "2a", 0, 0, 0], ["Rb", "4e", 0, 0, 0.398], ["Tl", "4e", 0, 0, 0.2121], ["Cl", "2b", 0, 0, 0.5], ["Cl", "4e", 0, 0, 0.0998], ["F", "4d", 0, 0.5, 0.25]], "relaxed_in": "r²SCAN+rVV10", "starting_structure": "a calculated one from the Alexandria database"}, "ground_state": {"method": "r²SCAN+rVV10", "program": "dft", "energy_above_hull_meV_per_atom": 82, "magnetic_order": "none"}, "notes_on_the_results": {"notes": ["Every transition is moved up by 0.67 eV, which makes the least direct gap 5.05 eV, as in HSE06. The band gap in HSE06 is 4.82 eV, and without phonons nothing is absorbed between the two.", "The transition across r²SCAN+rVV10's least direct gap, at Γ, is allowed: its Kane energy 2|p|²/m is 1.84 eV, as a mean over polarisations (0.00 across c and 5.5 along c).", "Up to 12 eV, the mean ε₂, smoothed by 0.1 eV, has 5 peaks, of which the lowest in energy and the most prominent are 2.8 at 5.2 eV, 2.5 at 8.2 eV, 2.6 at 9.1 eV and 2.4 at 11.0 eV.", "Spin–orbit coupling, which is left out, narrows the least direct gap by 0.17 eV, and may move the onsets by as much."]}, "run_times": {"this_property": ["HSE06 single point with band energies (10 atoms, 25 k-points, bands at 8 k-points): 21 s on 16 vCPUs (Intel Xeon).", "r²SCAN+rVV10 single point with independent-particle optics (10 atoms, 49 k-points, 102 bands, k·p interpolation between the k-points): 41 s on 4 vCPUs (Intel Xeon).", "r²SCAN+rVV10 single point with independent-particle optics (10 atoms, 49 k-points, 1 k-point for the optics, 28 empty bands): 25 s on 4 vCPUs (Intel Xeon).", "Together these used 10 vCPU-minutes."]}}